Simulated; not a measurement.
{"formula": "CaSc2Pd4Zn", "space_group": "R-3m", "property": "optical response and colour of a metal", "method": {"name": "r²SCAN", "program": "dft", "known_error": "In our tests on 21 metals, its reflectance near 633 nm missed the measured one by 4 percentage points in the median, but by 19 to 28 in copper, TiN and AuAl₂, and in an earlier test by 38 in VN."}, "notes": ["The spectrum is that of independent particles, without local fields or spin–orbit coupling. The free electrons' damping isn't calculated, but taken as 0.1 eV. The transitions between bands are smeared by 0.1 eV, and their lifetimes, which would smooth peaks and dips, are left out.", "A reflectance is a flat surface's at normal incidence, and the colour is that of its mirror reflection in daylight. They and ε are means over polarisations. The film is free-standing and has that mean ε, and the sunlight is AM1.5G. The sphere is far smaller than the wavelength, and a value for a range is a mean over photon energy. The dip is the lowest clear local minimum from 390 to 750 nm, and its place is only rough.", "The lowest plasmon is taken as the first energy at which ε₁ rises through zero with an ε₂ under 2, or under 5 if that zero is sharp. The strongest peak of energy loss can lie far higher. Over 8 eV ε₁ often grazes zero, so the plasmon can be many eV wide, and another zero could have counted. Its energy hasn't been tested against measurement."], "values": {"unscreened_plasma_energy_of_free_electrons_eV": 4.85, "least_unscreened_plasma_energy_over_polarisations_eV": 4.65, "polarisation_of_plasmon_and_onset": "none, as they are those of the mean ε", "lowest_plasmon_eV": 10.64, "interband_onset_eV": null, "reflectance_percent": {"450 nm": 39, "550 nm": 43, "633 nm": 44, "650 nm": 48}, "permittivity_at_633_nm": {"ε1": -2.1, "ε2": 7.3}, "dip_in_reflectance": {"wavelength_nm": 420, "reflectance_percent": 36}, "interband_ε2": {"0.5 eV": 124, "0.75 eV": 45, "1 eV": 22, "1.25 eV": 10, "1.5 eV": 6.3, "2 eV": 7.4, "3 eV": 8.0, "5 eV": 8.4}, "plasmonic_quality_−ε1/ε2_at_633_nm": 0.29, "colour_CIELAB": {"L*": 71, "a*": -3, "b*": 4, "C*": 5}, "sunlight_absorbed_by_an_opaque_piece_percent": 36, "daylight_through_a_10_nm_film_percent": 43, "width_of_hyperbolic_range_eV": 0.0, "absorption_of_a_small_sphere_in_water_um2_per_um3": {"400 to 700 nm": 27, "700 to 1350 nm": 6.7}, "mean_interband_ε2_from_800_to_2500_nm": 33}, "structure": {"cell": {"a": 4.588, "c": 23.626}, "sites": [["Ca", "3a", 0, 0, 0], ["Sc", "6c", 0, 0, 0.2401], ["Pd", "6c", 0, 0, 0.1269], ["Pd", "6c", 0, 0, 0.3902], ["Zn", "3b", 0, 0, 0.5]], "relaxed_in": "r²SCAN", "starting_structure": "a calculated one from the Alexandria database"}, "ground_state": {"method": "r²SCAN", "program": "dft", "energy_above_hull_meV_per_atom": 90, "magnetic_order": "none"}, "notes_on_the_results": {"notes": ["The free electrons' plasma energy is 4.85 eV (4.9 across c and 4.7 along c). The mean ε₁ first rises through zero at 2.75 eV, but with an ε₂ of 8.2 that is too damped to count as a plasmon. The lowest zero that is sharp, or has little loss, is the plasmon at 10.64 eV.", "Up to 8 eV, the mean ε₂ of the transitions between bands has a local peak of 9.9 at 2.3 eV. It is already over 1 at 0.3 eV, the lowest energy that is looked at, so no onset is given. A clear window, in which it stays under 1 just above the plasmon, is looked for only where the plasmon lies under 5 eV.", "At 633 nm, depending on the polarisation, it reflects 41% across c and 49% along c, a contrast of 8 points.", "Between 0.5 and 5 eV, a small sphere of it in water absorbs with its most prominent peak at 1.88 eV, where its cross-section for each volume is 30 μm² per μm³ and ε is −3.0 + 6.1i for the polarisation that absorbs most. By 5 eV that cross-section has risen further, to 58. The sphere's plasmon needs ε₁ near −3.5 and a small ε₂.", "From 3.72 eV to 4.64 eV, ε₁ is negative for one polarisation and positive for another, and that is the widest of several such stretches. But to count as hyperbolic it has to be larger in size than ε₂ in both, and no such range is 0.05 eV wide. Within that stretch it comes nearest at 3.96 eV, where ε is 1.6 + 9.1i across c and −1.5 + 8.5i along c."]}, "run_times": {"this_property": ["r²SCAN single point with independent-particle optics (8 atoms, 500 k-points, 138 bands, k·p interpolation between the k-points): 88 s on 4 vCPUs (Intel Xeon)."]}}